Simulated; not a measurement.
{"material": "amorphous Mo₅₉Ta₂₉Ni₁₂", "nominal_atomic_percent": {"Mo": 59.0, "Ni": 12.0, "Ta": 29.0}, "how_its_cells_were_made": "The learned potential PET-MAD-S 1.6 cooled 6 melts of about 100 atoms (starting temperature 2200 to 2600 K) at 18 to 21 K/ps, with its pressure corrected to DFT's, to 45% of their starting temperature, and then to 300 K in a few ps. VASP, in r²SCAN at one k-point, without spin, then relaxed each glass's atoms and volume at 0 K. So fast a quench leaves more disorder than a real glass has, and the composition may really crystallise or unmix.", "cell": "Number 3 of 6. One cell's values scatter about the glass's.", "atoms_in_the_cell": {"Mo": 58, "Ni": 12, "Ta": 28}, "structure": {"method": "A learned potential's quench, relaxed in r²SCAN by VASP.", "cubic_cell_side_angstrom": 11.631, "positions_angstrom": {"Mo": [[9.92, 3.84, 2.54], [11.38, 4.99, 8.32], [9.05, 6.12, 8.04], [0.44, 2.47, 9.61], [3.44, 2.87, 1.9], [10.38, 3.45, 11.3], [2.42, 4.41, 8.54], [0.23, 0.35, 11.11], [4.75, 3.85, 3.67], [10.75, 7.75, 9.1], [1.51, 4.04, 3.79], [0.57, 9.17, 10.76], [0.85, 6.46, 3.58], [7.78, 4.44, 6.7], [11.32, 2.28, 3.97], [6.03, 1.8, 9.87], [1.99, 4.05, 11.0], [10.17, 4.79, 5.39], [7.91, 2.93, 0.19], [6.04, 4.59, 1.53], [4.67, 3.83, 11.01], [4.83, 8.91, 1.4], [5.39, 8.98, 9.77], [1.09, 2.91, 6.67], [10.25, 2.52, 7.24], [0.29, 0.49, 8.2], [8.91, 2.36, 5.06], [1.06, 6.43, 10.72], [7.13, 0.29, 4.97], [10.03, 1.13, 1.3], [11.59, 5.51, 1.27], [9.71, 6.76, 3.32], [1.19, 0.84, 2.19], [10.49, 7.79, 0.64], [3.71, 8.87, 7.82], [9.19, 11.53, 6.78], [8.76, 9.36, 4.63], [1.61, 7.09, 8.26], [3.18, 8.28, 11.03], [11.38, 8.73, 3.55], [10.21, 10.27, 8.9], [1.38, 5.5, 6.08], [8.91, 3.6, 9.08], [9.68, 10.23, 11.28], [0.69, 3.05, 1.32], [3.12, 8.48, 3.31], [6.01, 9.31, 3.87], [4.16, 10.56, 5.21], [9.03, 9.64, 2.03], [7.73, 0.33, 0.22], [6.8, 11.11, 2.36], [5.59, 1.8, 1.09], [6.46, 9.93, 6.63], [4.89, 1.23, 6.49], [8.66, 8.75, 7.33], [7.44, 7.7, 2.22], [7.55, 2.13, 2.85], [5.45, 4.06, 8.08]], "Ni": [[3.78, 6.12, 7.12], [1.35, 7.86, 1.39], [7.06, 9.48, 0.16], [5.2, 1.35, 3.82], [10.06, 5.81, 10.51], [1.03, 9.44, 8.13], [5.62, 5.35, 5.63], [3.28, 5.93, 4.45], [4.86, 11.27, 8.42], [11.43, 10.35, 1.61], [0.07, 0.68, 5.7], [6.38, 2.91, 5.32]], "Ta": [[7.75, 7.06, 5.41], [7.66, 4.79, 3.76], [7.36, 1.61, 7.54], [5.83, 6.85, 0.05], [10.02, 11.53, 3.8], [8.3, 7.85, 10.33], [11.19, 9.93, 6.17], [4.04, 6.19, 9.68], [2.87, 1.36, 11.53], [5.29, 6.62, 3.16], [4.0, 11.38, 2.49], [1.48, 10.67, 4.04], [8.58, 5.57, 0.87], [2.67, 1.62, 4.49], [6.99, 5.06, 10.02], [2.36, 11.37, 6.78], [4.82, 7.75, 5.66], [10.8, 7.23, 6.06], [3.61, 3.71, 6.14], [2.21, 10.24, 0.87], [9.35, 1.08, 9.73], [7.34, 10.7, 9.23], [5.02, 11.11, 11.26], [3.38, 1.88, 8.74], [1.99, 8.33, 5.71], [6.34, 7.14, 8.09], [3.11, 5.86, 1.29], [2.55, 10.82, 9.61]]}}, "density": {"method": "The volume that VASP's r²SCAN gave after the learned potential's quench.", "known_error": "Against 31 measured amorphous metals it was 3% high on average, and its root-mean-square error in a change was 9%.", "g_per_cm3": 12.0}, "resistivity": {"method": "Calculated by the Kubo–Greenwood formula, in r²SCAN without spin, by our plane-wave PAW DFT code, at 500 eV on a shifted 3×3×3 mesh. The formula's delta function is broadened to a half-width of 0.1 eV at 1/e of its height. The conductivity is averaged over the axes. The structure is VASP's relaxed one, with no thermal motion, so the temperature enters only by the Fermi function. Spin–orbit coupling, localisation beyond the cell, and a real sample's impurities, voids and surfaces are left out.", "known_error": "It narrowly missed our bar on 93 measured amorphous metals with under 40% of Mn, Fe and Co. It was about 10% low on average, and the root-mean-square error of the logarithm was 26% (32% among films), against 53% for one constant. By a split made afterwards, the 71 that are based on transition metals give 21% against 28%, with 83% of clearly different pairs in the right order, where our bar is 85%. All ten that measure over 300 µΩ cm came out at 0.4 to 0.7 of that. Only one of the 93 held nitrogen, and none was a boride or phosphide of an early transition metal.", "at_300_k_microohm_cm": 117.0, "at_other_broadenings_microohm_cm": {"0.05 eV": 119.0, "0.2 eV": 115.0, "0.4 eV": 113.0}, "notes_on_the_results": {"cautions": ["Among the checked alloys that were calculated at 100 to 200 µΩ cm, one constant did as well as this method (22%), so a small difference from another such alloy may not be real."]}}, "density_of_states": {"method": "Our sums over the same levels, in r²SCAN without spin, by our plane-wave PAW DFT code, each broadened by exp(−x²/s²) with s = 0.15 eV, and counting both spins.", "known_error": "It wasn't checked against measurements. A measured Sommerfeld coefficient is larger than the bare one, by the electrons' coupling to vibrations and spins.", "at_the_fermi_level_per_ev_and_atom": 0.84}, "run_times": ["r²SCAN ground state and Kubo–Greenwood sums in our DFT code (98 atoms): 305 s on 16 vCPUs (AMD EPYC)."]}